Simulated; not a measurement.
{"material": "amorphous Ga₀.₉Nb₀.₁O₁.₆ on Si", "family": "amorphous insulators on silicon, germanium and other cubic channels", "design": {"channel": "Si", "host": "Ga", "guest": "Nb", "share": 0.1, "nitrogen": 0}, "what": "one periodic stack of amorphous Ga₀.₉Nb₀.₁O₁.₆ and Si(001), with two interfaces", "formula": "Ga45Nb5O96Si88", "method": "A stack is periodic, with two abrupt interfaces on Si(001), and has no native oxide, interlayer, hydrogen or fixed charge. The insulator has just enough extra anions to take the electrons of the faces' cut bonds. The insulator was melted and quenched between the faces by the learned potential PET-MAD, with every mass set to 25 u, under restraints that keep the channel whole, its back bonds free of anions, the anions apart and the film unpolarised. Then r²SCAN relaxed it for up to about eight steps at one k-point, with the channel's inner planes held, and lined up the two sides by the potentials at their atoms. The insulator's edges are medians over 6 cells of the glass alone, which PET-MAD quenched and r²SCAN relaxed. They are from PBE0 with 1/ε∞ of exact exchange, in one snapshot of PET-MAD's zero-point and 300 K vibrations. The channel's edges are HSE06's at r²SCAN's lattice, with the valence edge raised as spin–orbit coupling raises r²SCAN's. The code is our DFT code, but for the channel's lattice and spin–orbit shift and the glass's ε∞, which are VASP's.", "check_against_measurements": {"summary": "This method failed its check, against internal photoemission from one group on 12 channels and photoemission from seven groups on silicon. Between channels, a change in the insulator's conduction edge over the channel's valence edge was 0.68 eV off (root mean square), where 0.5 was allowed and predicting no change gives 0.70. A change of insulator was 0.69 eV off for electrons, against 0.64, and 0.87 for holes, against 0.92. Without silica, both were about twice as far off as predicting no change. Against internal photoemission, the conduction edges of insulators other than silica lay 0.5 eV too low on silicon, on average, and 0.5 eV too high on germanium. Barriers for holes were 0.7 eV too high on average, and Al₂O₃'s and HfO₂'s on silicon 0.9 to 2.3 eV too high. Nine of the alloy channels weren't compared, SiGe among them. The channel's gap, which the barrier for electrons subtracts, is unchecked, as are the density, the permittivity and the bonds.", "properties": {}}, "caveats": ["The potential feels no long-range field, and it sets where the ions near the interface end up, and so the interface's dipole. Melting eight pairs again in r²SCAN moved their mean barriers by up to 0.7 eV, and the standard errors leave that out.", "A stack has a gap if r²SCAN gives it over 0.3 eV at its one k-point. The others are averaged in, and the mean is unsound if they are the majority.", "By our own rule, a cell is partly crystallised if its cations' strongest Bragg peak is over half a perfect crystal's. Glassy ones have 0.15 to 0.4 of it, and some lie between.", "The hybrid's gaps of these glasses can miss those of real films by about 2 eV either way. Silica's is 9.9 eV against a measured 8.9 (Afanas'ev and Stesmans, 2000)."], "this_stack": {"electron_barrier_ev": null, "hole_barrier_ev": null, "r2scan_gap_at_one_k_point_ev": 0.015}, "mean_of_all_stacks": {"electron_barrier_ev": null, "hole_barrier_ev": null, "percent_with_a_gap": 10.0}, "partly_crystallised": false, "strongest_bragg_peak_of_the_cations": 0.184, "mean_atom_of_the_channel_faces": {"bonds_to_insulator_anions": 2.0, "bonds_to_insulator_cations": 0.0, "bonds_along_the_face": 0.0, "share_with_under_four_bonds": 0.0}, "largest_force_left_ev_angstrom": 0.217, "quench_ps": 14.4, "structure_from_learned_potential": {"lattice_angstrom": [[10.88, 0.0, 0.0], [0.0, 10.88, 0.0], [0.0, 0.0, 32.675]], "sites_fractional": [["Si", 0.0194, 0.0181, 0.4232], ["Si", 0.2125, 0.2408, 0.4196], ["Si", 0.0047, 0.5298, 0.416], ["Si", 0.2254, 0.7237, 0.418], ["Si", 0.5187, 0.0157, 0.4198], ["Si", 0.7202, 0.2353, 0.4194], ["Si", 0.5285, 0.5142, 0.4132], ["Si", 0.7244, 0.7317, 0.4142], ["Si", 0.1111, 0.3777, 0.3755], ["Si", 0.368, 0.1287, 0.3805], ["Si", 0.1242, 0.8765, 0.378], ["Si", 0.372, 0.6198, 0.3761], ["Si", 0.6308, 0.3747, 0.3719], ["Si", 0.8737, 0.1244, 0.3803], ["Si", 0.6161, 0.8745, 0.3745], ["Si", 0.8711, 0.6334, 0.3722], ["Si", 0.9926, 0.2473, 0.3343], ["Si", 0.2512, 0.0006, 0.3355], ["Si", 0.0019, 0.7563, 0.3331], ["Si", 0.2472, 0.4955, 0.3339], ["Si", 0.4954, 0.248, 0.3345], ["Si", 0.7505, 0.9996, 0.3352], ["Si", 0.4938, 0.7478, 0.3333], ["Si", 0.7538, 0.5007, 0.3316], ["Si", 0.125, 0.125, 0.2913], ["Si", 0.375, 0.375, 0.2913], ["Si", 0.125, 0.625, 0.2913], ["Si", 0.375, 0.875, 0.2913], ["Si", 0.625, 0.125, 0.2913], ["Si", 0.875, 0.375, 0.2913], ["Si", 0.625, 0.625, 0.2913], ["Si", 0.875, 0.875, 0.2913], ["Si", 0.0, 0.0, 0.2497], ["Si", 0.25, 0.25, 0.2497], ["Si", 0.0, 0.5, 0.2497], ["Si", 0.25, 0.75, 0.2497], ["Si", 0.5, 0.0, 0.2497], ["Si", 0.75, 0.25, 0.2497], ["Si", 0.5, 0.5, 0.2497], ["Si", 0.75, 0.75, 0.2497], ["Si", 0.125, 0.375, 0.2081], ["Si", 0.375, 0.125, 0.2081], ["Si", 0.125, 0.875, 0.2081], ["Si", 0.375, 0.625, 0.2081], ["Si", 0.625, 0.375, 0.2081], ["Si", 0.875, 0.125, 0.2081], ["Si", 0.625, 0.875, 0.2081], ["Si", 0.875, 0.625, 0.2081], ["Si", 0.0, 0.25, 0.1665], ["Si", 0.25, 0.0, 0.1665], ["Si", 0.0, 0.75, 0.1665], ["Si", 0.25, 0.5, 0.1665], ["Si", 0.5, 0.25, 0.1665], ["Si", 0.75, 0.0, 0.1665], ["Si", 0.5, 0.75, 0.1665], ["Si", 0.75, 0.5, 0.1665], ["Si", 0.125, 0.125, 0.1249], ["Si", 0.375, 0.375, 0.1249], ["Si", 0.125, 0.625, 0.1249], ["Si", 0.375, 0.875, 0.1249], ["Si", 0.625, 0.125, 0.1249], ["Si", 0.875, 0.375, 0.1249], ["Si", 0.625, 0.625, 0.1249], ["Si", 0.875, 0.875, 0.1249], ["Si", 0.0036, 0.9949, 0.0834], ["Si", 0.2546, 0.2499, 0.0807], ["Si", 0.0028, 0.496, 0.0808], ["Si", 0.2549, 0.7492, 0.084], ["Si", 0.5032, 0.9968, 0.0805], ["Si", 0.7534, 0.2493, 0.0832], ["Si", 0.5022, 0.4952, 0.0833], ["Si", 0.7544, 0.749, 0.0814], ["Si", 0.1315, 0.3743, 0.0365], ["Si", 0.3851, 0.1284, 0.0377], ["Si", 0.1336, 0.8728, 0.0419], ["Si", 0.3823, 0.6263, 0.0429], ["Si", 0.6284, 0.3721, 0.0412], ["Si", 0.8829, 0.1243, 0.0428], ["Si", 0.6318, 0.8711, 0.037], ["Si", 0.8818, 0.6257, 0.0388], ["Si", 0.0297, 0.2159, 0.9979], ["Si", 0.243, 0.0123, 0.9995], ["Si", 0.0312, 0.7339, 0.998], ["Si", 0.2415, 0.5295, 0.9991], ["Si", 0.534, 0.2322, 0.9938], ["Si", 0.7429, 0.023, 0.9993], ["Si", 0.5297, 0.7151, 0.9976], ["Si", 0.7387, 0.5101, 0.9999], ["O", 0.9042, 0.4799, 0.5446], ["O", 0.8183, 0.4162, 0.6233], ["O", 0.9791, 0.7798, 0.5324], ["Ga", 0.892, 0.3341, 0.5713], ["O", 0.036, 0.339, 0.6051], ["Ga", 0.3477, 0.4175, 0.4857], ["O", 0.4284, 0.7345, 0.7015], ["Ga", 0.0769, 0.9108, 0.6517], ["O", 0.365, 0.2656, 0.6879], ["O", 0.6684, 0.6052, 0.6824], ["Ga", 0.9285, 0.0057, 0.8297], ["O", 0.485, 0.4293, 0.4515], ["Ga", 0.2753, 0.3508, 0.6483], ["O", 0.5221, 0.7572, 0.517], ["O", 0.7823, 0.5649, 0.8208], ["O", 0.6285, 0.6203, 0.4288], ["O", 0.9947, 0.8034, 0.9566], ["Ga", 0.5758, 0.9228, 0.5124], ["O", 0.319, 0.4955, 0.9585], ["O", 0.4829, 0.9203, 0.888], ["O", 0.4823, 0.9945, 0.6986], ["O", 0.2314, 0.5818, 0.8328], ["O", 0.2826, 0.3951, 0.7874], ["O", 0.4729, 0.7431, 0.9522], ["Ga", 0.6371, 0.8434, 0.884], ["Ga", 0.9295, 0.5948, 0.8505], ["Ga", 0.5203, 0.3285, 0.8958], ["Ga", 0.5036, 0.0391, 0.8434], ["Ga", 0.8696, 0.865, 0.4956], ["Ga", 0.3564, 0.5798, 0.7075], ["O", 0.6556, 0.4829, 0.5102], ["Nb", 0.4346, 0.1967, 0.5672], ["Ga", 0.9074, 0.649, 0.5654], ["Ga", 0.3544, 0.2919, 0.7478], ["O", 0.2507, 0.8884, 0.7414], ["Nb", 0.2311, 0.9923, 0.7949], ["O", 0.7838, 0.7941, 0.4536], ["Ga", 0.3403, 0.8996, 0.6895], ["Ga", 0.8906, 0.1117, 0.9257], ["O", 0.3108, 0.0833, 0.5599], ["O", 0.6193, 0.1258, 0.4239], ["O", 0.6539, 0.4359, 0.8844], ["O", 0.6229, 0.7536, 0.8348], ["O", 0.9704, 0.2328, 0.9527], ["O", 0.0752, 0.6452, 0.592], ["O", 0.1168, 0.6231, 0.43], ["Nb", 0.8884, 0.2031, 0.7503], ["O", 0.273, 0.5216, 0.6586], ["O", 0.0091, 0.7358, 0.8677], ["O", 0.822, 0.7007, 0.6117], ["Ga", 0.7889, 0.0898, 0.67], ["Ga", 0.1623, 0.5163, 0.7854], ["O", 0.7959, 0.437, 0.9621], ["Ga", 0.1804, 0.7246, 0.8591], ["Ga", 0.5432, 0.9841, 0.6403], ["Ga", 0.1312, 0.6142, 0.6441], ["O", 0.2951, 0.9586, 0.957], ["O", 0.0134, 0.5204, 0.6719], ["O", 0.1203, 0.1274, 0.432], ["O", 0.2817, 0.8074, 0.5478], ["Ga", 0.8179, 0.5179, 0.4956], ["O", 0.7193, 0.026, 0.6191], ["Ga", 0.808, 0.4, 0.9085], ["Ga", 0.371, 0.8506, 0.9249], ["O", 0.8791, 0.2344, 0.6847], ["Ga", 0.1208, 0.7837, 0.5612], ["O", 0.684, 0.992, 0.8541], ["O", 0.9377, 0.9902, 0.8859], ["O", 0.4968, 0.965, 0.4656], ["O", 0.8628, 0.1772, 0.5645], ["O", 0.3445, 0.0654, 0.8279], ["Ga", 0.5793, 0.3997, 0.7612], ["Ga", 0.8617, 0.4687, 0.7814], ["O", 0.9838, 0.8059, 0.7235], ["O", 0.0794, 0.0489, 0.8109], ["O", 0.1323, 0.2857, 0.6761], ["O", 0.334, 0.5549, 0.5149], ["O", 0.3429, 0.311, 0.5993], ["O", 0.7823, 0.6722, 0.5237], ["Ga", 0.8522, 0.8835, 0.7409], ["O", 0.1361, 0.1129, 0.9892], ["Ga", 0.6199, 0.6323, 0.5356], ["Ga", 0.715, 0.0946, 0.5613], ["O", 0.2116, 0.6111, 0.7397], ["O", 0.9754, 0.345, 0.7591], ["Ga", 0.674, 0.8662, 0.798], ["O", 0.7452, 0.953, 0.5238], ["Ga", 0.915, 0.8283, 0.9098], ["O", 0.0017, 0.5592, 0.7958], ["O", 0.2383, 0.3224, 0.4597], ["O", 0.558, 0.2025, 0.856], ["Ga", 0.7215, 0.1613, 0.8514], ["Ga", 0.3556, 0.7158, 0.5054], ["Ga", 0.3718, 0.5726, 0.9136], ["O", 0.4987, 0.1431, 0.6229], ["O", 0.2902, 0.7754, 0.4586], ["O", 0.2186, 0.8432, 0.8218], ["O", 0.5048, 0.2813, 0.9486], ["O", 0.3936, 0.8988, 0.6315], ["O", 0.838, 0.1523, 0.8074], ["O", 0.9388, 0.4652, 0.8832], ["O", 0.5627, 0.9939, 0.7865], ["O", 0.5663, 0.4015, 0.6442], ["Ga", 0.1648, 0.1419, 0.7063], ["Ga", 0.6013, 0.3242, 0.5013], ["O", 0.7449, 0.3729, 0.7558], ["Ga", 0.3013, 0.9372, 0.5865], ["O", 0.6438, 0.8492, 0.6579], ["O", 0.1333, 0.6278, 0.9871], ["O", 0.1982, 0.0119, 0.6731], ["O", 0.9231, 0.4878, 0.4551], ["Ga", 0.5725, 0.0847, 0.7377], ["O", 0.1626, 0.7647, 0.67], ["O", 0.7829, 0.0377, 0.7271], ["O", 0.9738, 0.9625, 0.4659], ["O", 0.9112, 0.9481, 0.6556], ["O", 0.5135, 0.2381, 0.7602], ["O", 0.8093, 0.9936, 0.9553], ["O", 0.8026, 0.2256, 0.8947], ["O", 0.4525, 0.4559, 0.7269], ["O", 0.3737, 0.402, 0.8819], ["O", 0.2704, 0.7225, 0.9061], ["O", 0.6205, 0.2397, 0.5522], ["Ga", 0.1398, 0.762, 0.7291], ["O", 0.7638, 0.7612, 0.9052], ["O", 0.6434, 0.1744, 0.6918], ["O", 0.6361, 0.123, 0.9881], ["O", 0.6327, 0.6104, 0.9867], ["O", 0.1316, 0.9129, 0.5984], ["O", 0.0158, 0.1088, 0.7348], ["O", 0.5328, 0.4851, 0.8068], ["Ga", 0.3778, 0.4851, 0.8327], ["Ga", 0.5204, 0.2539, 0.6647], ["Ga", 0.5993, 0.7501, 0.7012], ["O", 0.4689, 0.6139, 0.8704], ["Nb", 0.9737, 0.3635, 0.6557], ["O", 0.8489, 0.891, 0.7983], ["O", 0.4337, 0.2948, 0.5157], ["O", 0.5951, 0.5971, 0.5898], ["O", 0.7294, 0.2895, 0.466], ["Ga", 0.6236, 0.5754, 0.8468], ["O", 0.5425, 0.0207, 0.5578], ["Ga", 0.7891, 0.8557, 0.6285], ["O", 0.6985, 0.7982, 0.7442], ["O", 0.2607, 0.1455, 0.7519], ["Nb", 0.676, 0.5239, 0.6329]]}, "structure_after_r2scan": {"lattice_angstrom": [[10.88, 0.0, 0.0], [0.0, 10.88, 0.0], [0.0, 0.0, 32.675]], "sites_fractional": [["Si", 0.0188, 0.019, 0.422], ["Si", 0.2133, 0.238, 0.4185], ["Si", 0.007, 0.5286, 0.4176], ["Si", 0.2254, 0.7239, 0.4165], ["Si", 0.5177, 0.0154, 0.4221], ["Si", 0.7211, 0.2329, 0.418], ["Si", 0.5325, 0.5129, 0.4136], ["Si", 0.7214, 0.7341, 0.4159], ["Si", 0.111, 0.3778, 0.3757], ["Si", 0.3686, 0.1263, 0.3808], ["Si", 0.1228, 0.8762, 0.3775], ["Si", 0.3727, 0.6173, 0.3765], ["Si", 0.6312, 0.3734, 0.3715], ["Si", 0.8732, 0.1234, 0.3795], ["Si", 0.6136, 0.8748, 0.3755], ["Si", 0.8712, 0.6342, 0.3746], ["Si", 0.9931, 0.2475, 0.3342], ["Si", 0.2511, 0.9999, 0.3355], ["Si", 0.0004, 0.7547, 0.3336], ["Si", 0.2471, 0.4949, 0.334], ["Si", 0.4949, 0.2466, 0.3346], ["Si", 0.7487, 0.9984, 0.3353], ["Si", 0.4938, 0.747, 0.3337], ["Si", 0.7549, 0.5021, 0.3323], ["Si", 0.125, 0.125, 0.2913], ["Si", 0.375, 0.375, 0.2913], ["Si", 0.125, 0.625, 0.2913], ["Si", 0.375, 0.875, 0.2913], ["Si", 0.625, 0.125, 0.2913], ["Si", 0.875, 0.375, 0.2913], ["Si", 0.625, 0.625, 0.2913], ["Si", 0.875, 0.875, 0.2913], ["Si", 0.0, 0.0, 0.2497], ["Si", 0.25, 0.25, 0.2497], ["Si", 0.0, 0.5, 0.2497], ["Si", 0.25, 0.75, 0.2497], ["Si", 0.5, 0.0, 0.2497], ["Si", 0.75, 0.25, 0.2497], ["Si", 0.5, 0.5, 0.2497], ["Si", 0.75, 0.75, 0.2497], ["Si", 0.125, 0.375, 0.2081], ["Si", 0.375, 0.125, 0.2081], ["Si", 0.125, 0.875, 0.2081], ["Si", 0.375, 0.625, 0.2081], ["Si", 0.625, 0.375, 0.2081], ["Si", 0.875, 0.125, 0.2081], ["Si", 0.625, 0.875, 0.2081], ["Si", 0.875, 0.625, 0.2081], ["Si", 0.0, 0.25, 0.1665], ["Si", 0.25, 0.0, 0.1665], ["Si", 0.0, 0.75, 0.1665], ["Si", 0.25, 0.5, 0.1665], ["Si", 0.5, 0.25, 0.1665], ["Si", 0.75, 0.0, 0.1665], ["Si", 0.5, 0.75, 0.1665], ["Si", 0.75, 0.5, 0.1665], ["Si", 0.125, 0.125, 0.1249], ["Si", 0.375, 0.375, 0.1249], ["Si", 0.125, 0.625, 0.1249], ["Si", 0.375, 0.875, 0.1249], ["Si", 0.625, 0.125, 0.1249], ["Si", 0.875, 0.375, 0.1249], ["Si", 0.625, 0.625, 0.1249], ["Si", 0.875, 0.875, 0.1249], ["Si", 0.0029, 0.9959, 0.0834], ["Si", 0.2524, 0.2526, 0.0811], ["Si", 0.0013, 0.4978, 0.0806], ["Si", 0.2536, 0.7503, 0.084], ["Si", 0.5017, 0.9993, 0.0809], ["Si", 0.7515, 0.2508, 0.0834], ["Si", 0.5008, 0.4965, 0.0835], ["Si", 0.7528, 0.75, 0.0814], ["Si", 0.1295, 0.3757, 0.036], ["Si", 0.3848, 0.134, 0.0388], ["Si", 0.1344, 0.8754, 0.0417], ["Si", 0.3795, 0.6263, 0.0428], ["Si", 0.6268, 0.3752, 0.0413], ["Si", 0.8803, 0.1256, 0.0432], ["Si", 0.6305, 0.8756, 0.0372], ["Si", 0.8789, 0.6275, 0.0384], ["Si", 0.0258, 0.2173, 0.999], ["Si", 0.2434, 0.0202, 0.0013], ["Si", 0.0304, 0.7356, 0.9995], ["Si", 0.2395, 0.5305, 0.9985], ["Si", 0.5319, 0.2369, 0.9948], ["Si", 0.7401, 0.0276, 0.9994], ["Si", 0.5265, 0.7205, 0.9995], ["Si", 0.7325, 0.5146, 0.0001], ["O", 0.9191, 0.4885, 0.5486], ["O", 0.8242, 0.4369, 0.6298], ["O", 0.9675, 0.7952, 0.5339], ["Ga", 0.9178, 0.3582, 0.5835], ["O", 0.05, 0.362, 0.6211], ["Ga", 0.345, 0.4226, 0.4831], ["O", 0.4003, 0.7385, 0.6971], ["Ga", 0.0751, 0.9257, 0.6449], ["O", 0.345, 0.2712, 0.6835], ["O", 0.6382, 0.6327, 0.6778], ["Ga", 0.8982, 0.9958, 0.8328], ["O", 0.4927, 0.4288, 0.4535], ["Ga", 0.2327, 0.3542, 0.6468], ["O", 0.5241, 0.7429, 0.5118], ["O", 0.7691, 0.575, 0.8189], ["O", 0.6309, 0.618, 0.4304], ["O", 0.9949, 0.8047, 0.9578], ["Ga", 0.5747, 0.9118, 0.5144], ["O", 0.3129, 0.5076, 0.9554], ["O", 0.4953, 0.9399, 0.8874], ["O", 0.4693, 0.9621, 0.7107], ["O", 0.2204, 0.5803, 0.8337], ["O", 0.26, 0.3943, 0.7838], ["O", 0.4632, 0.7527, 0.9528], ["Ga", 0.6511, 0.8618, 0.8817], ["Ga", 0.9192, 0.5954, 0.849], ["Ga", 0.5078, 0.3296, 0.896], ["Ga", 0.4788, 0.0534, 0.8422], ["Ga", 0.865, 0.8741, 0.4948], ["Ga", 0.3378, 0.5834, 0.7059], ["O", 0.6669, 0.4631, 0.5159], ["Nb", 0.4151, 0.2168, 0.5671], ["Ga", 0.9015, 0.6576, 0.5652], ["Ga", 0.3301, 0.2961, 0.7438], ["O", 0.217, 0.899, 0.739], ["Nb", 0.2061, 0.9917, 0.794], ["O", 0.7657, 0.8069, 0.4562], ["Ga", 0.3208, 0.9094, 0.6886], ["Ga", 0.8908, 0.112, 0.9254], ["O", 0.31, 0.0943, 0.5555], ["O", 0.6179, 0.1266, 0.4259], ["O", 0.6461, 0.4321, 0.882], ["O", 0.6064, 0.7595, 0.8367], ["O", 0.9651, 0.234, 0.9538], ["O", 0.065, 0.6636, 0.5925], ["O", 0.1187, 0.6236, 0.431], ["Nb", 0.8548, 0.2059, 0.7468], ["O", 0.25, 0.5255, 0.6582], ["O", 0.0064, 0.7337, 0.8669], ["O", 0.8063, 0.7026, 0.6104], ["Ga", 0.7571, 0.0959, 0.6676], ["Ga", 0.1534, 0.5226, 0.7845], ["O", 0.7842, 0.4395, 0.9617], ["Ga", 0.1772, 0.7287, 0.8581], ["Ga", 0.5398, 0.9794, 0.6202], ["Ga", 0.1148, 0.6252, 0.6444], ["O", 0.3039, 0.9805, 0.9577], ["O", 0.9974, 0.5504, 0.6782], ["O", 0.12, 0.1268, 0.4318], ["O", 0.2772, 0.8059, 0.544], ["Ga", 0.8271, 0.5027, 0.4993], ["O", 0.722, 0.0354, 0.6124], ["Ga", 0.7994, 0.4005, 0.9087], ["Ga", 0.3771, 0.8795, 0.9239], ["O", 0.8512, 0.233, 0.6809], ["Ga", 0.1161, 0.7963, 0.5592], ["O", 0.726, 0.9988, 0.8564], ["O", 0.9503, 0.9889, 0.8884], ["O", 0.4972, 0.9702, 0.4692], ["O", 0.8714, 0.2109, 0.5665], ["O", 0.3191, 0.061, 0.8293], ["Ga", 0.5512, 0.4042, 0.763], ["Ga", 0.8394, 0.4827, 0.776], ["O", 0.9535, 0.775, 0.7293], ["O", 0.0527, 0.0312, 0.8113], ["O", 0.1156, 0.3006, 0.6886], ["O", 0.3179, 0.5595, 0.5105], ["O", 0.321, 0.3199, 0.5997], ["O", 0.7815, 0.6628, 0.5222], ["Ga", 0.8366, 0.8838, 0.7382], ["O", 0.132, 0.1143, 0.9902], ["Ga", 0.6197, 0.6201, 0.5331], ["Ga", 0.7423, 0.1117, 0.5585], ["O", 0.1971, 0.6206, 0.7395], ["O", 0.93, 0.3693, 0.7371], ["Ga", 0.6554, 0.8594, 0.795], ["O", 0.7406, 0.9623, 0.526], ["Ga", 0.9196, 0.8288, 0.9105], ["O", 0.9889, 0.5399, 0.7964], ["O", 0.2451, 0.315, 0.4592], ["O", 0.5557, 0.1968, 0.8574], ["Ga", 0.7183, 0.1696, 0.8511], ["Ga", 0.3542, 0.7172, 0.5019], ["Ga", 0.3773, 0.6225, 0.9229], ["O", 0.4982, 0.1517, 0.617], ["O", 0.2913, 0.7838, 0.456], ["O", 0.2102, 0.8358, 0.8169], ["O", 0.5016, 0.2879, 0.9496], ["O", 0.3797, 0.9204, 0.6329], ["O", 0.8244, 0.1658, 0.8044], ["O", 0.9263, 0.4736, 0.8843], ["O", 0.5586, 0.0039, 0.792], ["O", 0.5727, 0.4007, 0.6443], ["Ga", 0.1394, 0.1423, 0.7094], ["Ga", 0.5992, 0.3173, 0.4978], ["O", 0.7165, 0.3753, 0.7599], ["Ga", 0.3201, 0.9364, 0.5792], ["O", 0.6347, 0.8747, 0.6547], ["O", 0.1308, 0.629, 0.9874], ["O", 0.1825, 0.0285, 0.6717], ["O", 0.9314, 0.4845, 0.4579], ["Ga", 0.5402, 0.0862, 0.7399], ["O", 0.1454, 0.7789, 0.6687], ["O", 0.7727, 0.0412, 0.724], ["O", 0.9703, 0.9682, 0.4655], ["O", 0.909, 0.9427, 0.6545], ["O", 0.4869, 0.2411, 0.7603], ["O", 0.8035, 0.9969, 0.9549], ["O", 0.8038, 0.2288, 0.8943], ["O", 0.4334, 0.4587, 0.7254], ["O", 0.3616, 0.3524, 0.8724], ["O", 0.2749, 0.755, 0.9032], ["O", 0.6035, 0.1959, 0.5417], ["Ga", 0.1155, 0.7664, 0.7269], ["O", 0.7668, 0.7656, 0.9032], ["O", 0.6094, 0.1641, 0.6913], ["O", 0.6323, 0.1265, 0.988], ["O", 0.6263, 0.6159, 0.9857], ["O", 0.1409, 0.9277, 0.5936], ["O", 0.995, 0.1193, 0.7384], ["O", 0.5096, 0.4984, 0.8068], ["Ga", 0.3607, 0.4779, 0.8378], ["Ga", 0.5009, 0.2593, 0.662], ["Ga", 0.5646, 0.7866, 0.6981], ["O", 0.4557, 0.591, 0.8755], ["Nb", 0.9577, 0.3868, 0.6732], ["O", 0.8273, 0.8904, 0.7953], ["O", 0.4329, 0.3181, 0.5189], ["O", 0.5881, 0.5934, 0.5876], ["O", 0.7344, 0.29, 0.4643], ["Ga", 0.6103, 0.5759, 0.8469], ["O", 0.5021, 0.9436, 0.5654], ["Ga", 0.7858, 0.8582, 0.6283], ["O", 0.6751, 0.8065, 0.7411], ["O", 0.2478, 0.1425, 0.7518], ["Nb", 0.6687, 0.5369, 0.6333]]}, "definitions": "The barrier for holes is the channel's valence edge less the insulator's, and that for electrons is the insulator's conduction edge less the channel's. By our own rule, the glass's valence edge passes over one filled level for every 20 anions, which in oxides usually puts it 0.2 to 0.7 eV under the highest, and with nitrogen can put it further. Its conduction edge passes over up to as many empty levels that are spread over fewer than ten atoms.", "notes_on_the_results": {"why_null": "Most of this design's stacks have no gap, so charge can cross their interfaces and pin the line-up. The mean barriers are left null, as are those of each stack with no gap."}, "run_times": ["r²SCAN and HSE06 on the channel's crystal in our DFT code (8 atoms): 26 s on 16 vCPUs (Intel Xeon).", "melt, quench and vibrations of the glass with PET-MAD, 6 runs (120 atoms): 2,551 to 3,313 s each on 4 vCPUs (AMD EPYC).", "r²SCAN relaxation of the glass in our DFT code, 6 runs (120 atoms): 232 to 789 s each on 16 vCPUs (AMD EPYC, Intel Xeon).", "levels of the glass in our DFT code, once with HSE06 and twice with dielectric-dependent PBE0, 6 runs (120 atoms): 422 to 808 s each on 16 vCPUs (AMD EPYC, Intel Xeon).", "melt and quench of the insulator on the channel with PET-MAD, 10 runs (234 atoms): 780 to 1,515 s each on 16 vCPUs (AMD EPYC, Intel Xeon).", "r²SCAN relaxation of the stack in our DFT code, 10 runs (234 atoms): 126 to 270 s each on 16 vCPUs (AMD EPYC, Intel Xeon)."]}